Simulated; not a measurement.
{"formula": "CaSi23", "space_group": "Pm-3n", "property": "electric field gradients and quadrupole couplings", "method": {"name": "r²SCAN", "program": "dft", "known_error": "In our tests on 74 crystals, 83 quadrupole couplings of various elements lay typically 10% from the measured ones, and within 25% four times in five, though small ones can be far off."}, "notes": ["The gradients are for atoms at rest. Vzz is the tensor's principal value of largest size. A site's number counts its element's sites in the structure's order."], "values": {"sites": {"Ca": {"Vzz_1e21_V_per_m2": 0.0}, "Si1": {"Vzz_1e21_V_per_m2": 0.18, "asymmetry": 0.0, "Vzz_axis": "along ⟨100⟩"}, "Si2": {"Vzz_1e21_V_per_m2": -0.24, "asymmetry": 0.0, "Vzz_axis": "along ⟨111⟩ (towards a neighbouring Si)"}, "Si3": {"Vzz_1e21_V_per_m2": 0.63, "asymmetry": 0.5, "Vzz_axis": "at 53° to its shortest bond (to Si)"}}}, "structure": {"cell": {"a": 10.188}, "sites": [["Ca", "2a", 0, 0, 0], ["Si", "6c", 0.25, 0, 0.5], ["Si", "16i", 0.1836, 0.1836, 0.1836], ["Si", "24k", 0, 0.3087, 0.1165]], "relaxed_in": "r²SCAN", "starting_structure": "a calculated one from the Alexandria database"}, "ground_state": {"method": "r²SCAN", "program": "dft", "energy_above_hull_meV_per_atom": 115, "magnetic_order": "none"}, "notes_on_the_results": {"notes": ["At Si1, a coarser mesh of k-points changes the gradient by 18%.", "By Löwdin's projections, Si1's p orbital along the axis of Vzz holds 0.93 electrons, and the two across it 0.90 each on average; Si2's p orbital along the axis of Vzz holds 0.96 electrons, and the two across it 0.93 each on average; Si3's p orbital along the axis of Vzz holds 0.93 electrons, and the two across it 0.94 each on average. These counts move charge from anions to cations, so they compare only between sites with like neighbours, and to about 0.03 electron. In our tests an imbalance of under 0.2 electron followed the gradient poorly.", "The remaining notes are on the crystal's structure and ground state.", "The ground state's Fermi level lies about 0.3 eV above a gap of about 1.3 eV, with 4 electrons between them for every 48 atoms."]}, "run_times": {"this_property": ["r²SCAN single point with electric field gradients, 2 runs (48 atoms): 9 s (5×5×5 k-mesh) and 13 s (54 k-points) on 16 vCPUs.", "r²SCAN single point (48 atoms, 5×5×5 k-mesh): 14 s on 16 vCPUs (Intel Xeon).", "Together these used 9.6 vCPU-minutes."]}}